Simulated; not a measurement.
{"property": "hyperfine couplings of a paramagnetic defect, as ESR and ENDOR would see them", "host": "4H-SiC", "formula": "SiC", "defect": "O on a site of C next to Sc on a site of Si", "symbol": "O_C–Sc_Si", "charge": 0, "spin_S": "1/2", "lies_on": "the hexagonal site of C and the quasi-cubic site of Si", "method": "Every coupling is calculated by DFT, and not measured, in the plane-wave PAW program VASP 6.6.1 (a patched build), with the tensors as in Szász, Hornos, Marsman and Gali (Phys. Rev. B 88, 075202). Each is under its method's name: the screened hybrid HSE06; DD-PBE0, an unscreened hybrid with a share of 1/ε∞ = 0.151 of exact exchange (with ε∞ from r²SCAN in our DFT code); the meta-GGA r²SCAN; or the GGA PBEsol. With less exact exchange a trapped carrier tends to spread further. The cell has 160 sites, on r²SCAN's lattice from our DFT code, with the Γ point alone, a cutoff of 400 eV and the PAW files C, O, Sc_sv and Si_GW. The starting structure and the spin came from an earlier search over sites, shapes and spins, in r²SCAN and HSE06 in our DFT code. HSE06 relaxed it at that spin, aiming at forces under 0.05 eV/Å. Each method was then made self-consistent at that one structure and spin, from HSE06's orbitals. To show the one k-point's error, which is probably smaller in the hybrids, PBEsol was also run on a 2×2×2 Monkhorst–Pack mesh. The contact term includes VASP's perturbative term for the core's polarisation at C, O and Sc, which VASP finds with a GGA's potential in every method. It leaves out the frozen core's polarisation at Si. The calculation is scalar-relativistic, with no spin–orbit coupling, and so has no g shift and no orbital term. It has no vibrations either. Nuclear spins, moments and abundances are from EasySpin's table, after Stone (IAEA INDC(NDS)-0658 and 0650).", "lab_check": "For nuclei other than transition-metal guests' own, the method passed its check against 73 measured couplings of 45 centres: HSE06's median error in a coupling's size was 7%, with 65 within 30%. DD-PBE0's was 7%, r²SCAN's 10% and PBEsol's 19%. HSE06's median error in 16 measured quadrupole couplings' sizes was 8%, and 58 of 71 centres had the point group of their source's model. Signs weren't checked, and many of the measured values were read from abstracts or from others' tables. Another 8 measured centres have no finished calculation.", "known_error": "In tests in HSE06 on a few centres, the largest coupling of the atom with the most spin changed by up to 7% in a cell twice as large (5 centres, in SiC, AlN, Si₃N₄ and HfO₂), by up to 3% with a higher cutoff and finer grids (9 centres), and by under 1% when relaxed further (10). In the first two of those tests, weaker couplings changed by up to 11% and 6%. All of those were at the Γ point. For five more centres in smaller cells of InGaZnO₄, In₂O₃ and ZnO, three of them at a mean-value point, the higher cutoff and finer grids changed none by over 4%. In narrower gaps the spin reaches further, and the errors are larger: for Se⁺ in Si, in PBEsol, 512 sites on a mesh changed the nearest Si's coupling by about 20%, and a weaker one by over a factor of two. Each PAW file was tested on a few small radicals or free ions, against all-electron X2C in PySCF in the same functional, with the coupling's operator by our own code. Each isotope below has VASP's error in a for the worst test with s-like spin, and for the worst with pure p or d spin, whose a comes from polarisation alone, where there was such a test. Those errors are percentages of the all-electron HSE06 value, and a positive one lies on the side away from zero. With p or d spin, much of r²SCAN's and PBEsol's difference from HSE06 in a is this error in the core's treatment, so b and the atoms' spins compare the functionals more fairly. The field gradients weren't tested in that way. Quadrupole couplings of B, Zn, Ga, Ge and In may be somewhat off. Searching 61 defects again, with three times the random moves, found a lower state at 7 of their 183 stable charges (4%).", "definitions": "Couplings are for H = S·A·I, with the state's whole spin S, and include the sign of the isotope's magnetic moment. The isotropic part a is the contact term. The axial part b is half of the dipolar principal value of largest size, so an axial tensor has a + 2b along its axis and a − b across it. At g = 2, 28.0 MHz splits a line by 1 mT. Vzz is the electric field gradient's principal value of largest size, and η is |Vxx − Vyy|/|Vzz|. In the methods other than HSE06, b and Vzz are from the principal values whose axes lie nearest to HSE06's. An atom's spin is the net spin, in electrons, of all the space that is nearer to it than to any other atom, so a vacancy's is shared among its neighbours. The parts by angular momentum are those within its PAW sphere, which misses much of a diffuse orbital and can take in some of a neighbour's. Places are in Å from the defect's middle. They and the axes are in the Cartesian frame of the primitive cell below. A small v is a vacancy.", "structure_in_HSE06": {"in_words": "One O lies 0.57 Å from a 4-fold site of C, with 2 Si at 1.73 Å and 1 Sc at 2.05 Å. One Sc lies on a 4-fold site of Si, with 1 O at 2.05 Å and 3 C at 2.11 to 2.15 Å. Those two atoms are 2.05 Å apart.", "atoms_as_element_x_y_z_spin": ["O -0.24 -0.90 -0.44 0.10", "Sc 0.24 0.90 0.44 0.10", "Si 0.10 -0.77 -2.13 0.01", "Si -1.49 -1.68 0.47 0.01", "C 1.90 2.04 -0.16 0.00", "C 0.20 1.06 2.57 0.00", "C -1.49 2.03 -0.14 0.00", "Si 1.94 -1.63 0.65 0.44"]}, "spin_on_all_atoms_by_element": {"HSE06": {"C": 0.2, "O": 0.1, "Sc": 0.1, "Si": 0.6}, "DD-PBE0": {"C": 0.21, "O": 0.1, "Sc": 0.1, "Si": 0.6}, "r²SCAN": {"C": 0.2, "O": 0.1, "Sc": 0.09, "Si": 0.61}, "PBEsol": {"C": 0.23, "O": 0.1, "Sc": 0.09, "Si": 0.59}, "PBEsol on the mesh": {"C": 0.24, "O": 0.1, "Sc": 0.09, "Si": 0.58}}, "isotopes": {"¹⁷O": {"I": "5/2", "γ/2π_MHz/T": -5.774, "Q_barn": -0.0256, "natural_abundance_percent": 0.038, "tests_on_radicals": {"with s-like spin": {"all_electron_a_in_HSE06_MHz": -275, "VASP's_error_percent": {"HSE06": 3, "r²SCAN": 15, "PBEsol": 6}}, "with pure p spin": {"all_electron_a_in_HSE06_MHz": -58.8, "VASP's_error_percent": {"HSE06": 5, "r²SCAN": 69, "PBEsol": 19}}, "VASP's_error_in_b_in_HSE06_percent": 2}}, "⁴⁵Sc": {"I": "7/2", "γ/2π_MHz/T": 10.359, "Q_barn": -0.22, "natural_abundance_percent": 100.0, "tests_on_radicals": {"with pure d spin": {"all_electron_a_in_HSE06_MHz": -230, "VASP's_error_percent": {"HSE06": 3, "r²SCAN": -24, "PBEsol": 4}}, "with s-like spin": {"all_electron_a_in_HSE06_MHz": 1569, "VASP's_error_percent": {"HSE06": -4, "r²SCAN": 1, "PBEsol": -4}}, "VASP's_error_in_b_in_HSE06_percent": 13}}, "²⁹Si": {"I": "1/2", "γ/2π_MHz/T": -8.465, "natural_abundance_percent": 4.6832, "tests_on_radicals": {"with s-like spin": {"all_electron_a_in_HSE06_MHz": -416, "VASP's_error_percent": {"HSE06": 1, "r²SCAN": -5, "PBEsol": 2}}, "with pure p spin": {"all_electron_a_in_HSE06_MHz": -145, "VASP's_error_percent": {"HSE06": 3, "r²SCAN": -15, "PBEsol": 8}}, "VASP's_error_in_b_in_HSE06_percent": -1}}, "¹³C": {"I": "1/2", "γ/2π_MHz/T": 10.708, "natural_abundance_percent": 1.07, "tests_on_radicals": {"with s-like spin": {"all_electron_a_in_HSE06_MHz": 288, "VASP's_error_percent": {"HSE06": 1, "r²SCAN": 9, "PBEsol": 5}}, "with pure p spin": {"all_electron_a_in_HSE06_MHz": 83.2, "VASP's_error_percent": {"HSE06": 5, "r²SCAN": 40, "PBEsol": 19}}, "VASP's_error_in_b_in_HSE06_percent": 3}}}, "about_the_shells": "No symmetry was imposed on the runs. The approximate point group has those of the crystal's operations that keep the nearby atoms within 0.07 Å (0.2 Å in a flexible network, if its bonds match), and the main spins and their couplings within 15%, in HSE06 or on a mesh if one was run. Spins and tensors are averaged over it, since the supercell and its k-point often have less symmetry than the defect. Where they split like nuclei by more than that, the group found is too low. A shell is the nuclei of one element that lie about as far from the defect's middle and whose principal values match within about 5% of the largest, by symmetry or by chance. Its values are their mean, and its place, neighbours and axis are those of one of them. Only the defect's own atoms, those with the most spin and the most strongly coupled are given, and none that lies nearly as close to the defect's image in the next cell. The values are for one frozen structure, whose spin can be gathered on fewer atoms than ESR finds. A real centre that hops or tunnels between like distortions shows their average, and one on another of the host's sites may differ.", "approximate_point_group": "C1", "shells": [{"nucleus": "¹⁷O", "count": 1, "role": "the defect's own", "place_Å": "-0.24 -0.90 -0.44", "from_the_nearest_atom_with_the_most_spin_Å": 2.54, "neighbours": "2 Si at 1.73 Å and 1 Sc at 2.05 Å", "spin_on_each_atom": {"HSE06": 0.103, "DD-PBE0": 0.101, "r²SCAN": 0.103, "PBEsol": 0.095, "PBEsol on the mesh": 0.095}, "spin_in_its_sphere_in_HSE06": {"s": 0.011, "p": 0.051}, "isotropic_a_MHz": {"HSE06": -106, "DD-PBE0": -102, "r²SCAN": -110, "PBEsol": -95.7, "PBEsol on the mesh": -93.8}, "core's_part_of_a_in_HSE06_MHz": 7.5, "axial_b_MHz": {"HSE06": -11.2, "DD-PBE0": -10.9, "r²SCAN": -11.5, "PBEsol": -9.78, "PBEsol on the mesh": -10.1}, "principal_values_in_HSE06_MHz": [-128, -94.9, -94.2], "axis_of_b_in_HSE06": "0.85 -0.29 0.45", "quadrupole_coupling_eQVzz/h_MHz": {"HSE06": -5.39, "DD-PBE0": -5.28, "r²SCAN": -5.3, "PBEsol": -4.9, "PBEsol on the mesh": -4.9}, "η_in_HSE06": 0.24}, {"nucleus": "⁴⁵Sc", "count": 1, "role": "the defect's own", "place_Å": "0.24 0.90 0.44", "from_the_nearest_atom_with_the_most_spin_Å": 3.05, "neighbours": "1 O at 2.05 Å and 3 C at 2.11 to 2.15 Å", "spin_on_each_atom": {"HSE06": 0.097, "DD-PBE0": 0.096, "r²SCAN": 0.093, "PBEsol": 0.089, "PBEsol on the mesh": 0.087}, "spin_in_its_sphere_in_HSE06": {"s": 0.003, "p": 0.013, "d": 0.044}, "isotropic_a_MHz": {"HSE06": 30.6, "DD-PBE0": 28.8, "r²SCAN": 35.3, "PBEsol": 24.8, "PBEsol on the mesh": 21.5}, "core's_part_of_a_in_HSE06_MHz": -8.1, "axial_b_MHz": {"HSE06": 13.5, "DD-PBE0": 13.4, "r²SCAN": 13.5, "PBEsol": 12.8, "PBEsol on the mesh": 14.3}, "principal_values_in_HSE06_MHz": [57.6, 17.8, 16.3], "axis_of_b_in_HSE06": "-0.65 0.76 -0.11", "quadrupole_coupling_eQVzz/h_MHz": {"HSE06": 14.0, "DD-PBE0": 14.0, "r²SCAN": 14.5, "PBEsol": 14.0, "PBEsol on the mesh": 14.3}, "η_in_HSE06": 0.3}, {"nucleus": "²⁹Si", "count": 1, "role": "the one with the most spin in HSE06", "place_Å": "1.93 -1.63 0.65", "neighbours": "3 C at 1.86 to 1.87 Å", "spin_on_each_atom": {"HSE06": 0.44, "DD-PBE0": 0.426, "r²SCAN": 0.446, "PBEsol": 0.384, "PBEsol on the mesh": 0.378}, "spin_in_its_sphere_in_HSE06": {"s": 0.039, "p": 0.179, "d": 0.005}, "isotropic_a_MHz": {"HSE06": -337, "DD-PBE0": -319, "r²SCAN": -388, "PBEsol": -286, "PBEsol on the mesh": -269}, "axial_b_MHz": {"HSE06": -59.6, "DD-PBE0": -58.1, "r²SCAN": -59.9, "PBEsol": -52.9, "PBEsol on the mesh": -52.3}, "principal_values_in_HSE06_MHz": [-456, -278, -276], "axis_of_b_in_HSE06": "0.80 -0.52 0.30"}, {"nucleus": "²⁹Si", "count": 1, "place_Å": "4.85 -1.61 0.53", "from_the_nearest_atom_with_the_most_spin_Å": 2.92, "neighbours": "4 C at 1.87 to 1.89 Å", "spin_on_each_atom": {"HSE06": 0.029, "DD-PBE0": 0.03, "r²SCAN": 0.029, "PBEsol": 0.03, "PBEsol on the mesh": 0.031}, "spin_in_its_sphere_in_HSE06": {"s": 0.005, "p": 0.008, "d": 0.006}, "isotropic_a_MHz": {"HSE06": -48.6, "DD-PBE0": -48.8, "r²SCAN": -51.0, "PBEsol": -48.5, "PBEsol on the mesh": -50.6}, "axial_b_MHz": {"HSE06": -3.32, "DD-PBE0": -3.24, "r²SCAN": -3.46, "PBEsol": -2.95, "PBEsol on the mesh": -3.1}, "principal_values_in_HSE06_MHz": [-55.3, -45.9, -44.7], "axis_of_b_in_HSE06": "-0.57 0.63 -0.53"}, {"nucleus": "²⁹Si", "count": 1, "place_Å": "3.30 -2.51 3.09", "from_the_nearest_atom_with_the_most_spin_Å": 2.93, "neighbours": "4 C at 1.87 to 1.89 Å", "spin_on_each_atom": {"HSE06": 0.028, "DD-PBE0": 0.028, "r²SCAN": 0.027, "PBEsol": 0.029, "PBEsol on the mesh": 0.029}, "spin_in_its_sphere_in_HSE06": {"s": 0.004, "p": 0.006, "d": 0.006}, "isotropic_a_MHz": {"HSE06": -34.1, "DD-PBE0": -33.3, "r²SCAN": -35.5, "PBEsol": -30.2, "PBEsol on the mesh": -31.0}, "axial_b_MHz": {"HSE06": -2.94, "DD-PBE0": -2.85, "r²SCAN": -3.08, "PBEsol": -2.53, "PBEsol on the mesh": -2.64}, "principal_values_in_HSE06_MHz": [-40.0, -31.7, -30.6], "axis_of_b_in_HSE06": "0.90 -0.42 -0.04"}, {"nucleus": "¹³C", "count": 1, "place_Å": "3.35 -0.69 -0.10", "from_the_nearest_atom_with_the_most_spin_Å": 1.86, "neighbours": "4 Si at 1.86 to 1.89 Å", "spin_on_each_atom": {"HSE06": 0.058, "DD-PBE0": 0.057, "r²SCAN": 0.055, "PBEsol": 0.056, "PBEsol on the mesh": 0.057}, "spin_in_its_sphere_in_HSE06": {"s": 0.004, "p": 0.022}, "isotropic_a_MHz": {"HSE06": 23.5, "DD-PBE0": 21.4, "r²SCAN": 28.4, "PBEsol": 16.4, "PBEsol on the mesh": 17.4}, "core's_part_of_a_in_HSE06_MHz": -4.33, "axial_b_MHz": {"HSE06": 5.36, "DD-PBE0": 5.31, "r²SCAN": 5.43, "PBEsol": 5.04, "PBEsol on the mesh": 5.08}, "principal_values_in_HSE06_MHz": [34.2, 18.2, 18.1], "axis_of_b_in_HSE06": "0.96 -0.25 -0.07"}, {"nucleus": "¹³C", "count": 1, "place_Å": "1.77 -1.61 2.49", "from_the_nearest_atom_with_the_most_spin_Å": 1.86, "neighbours": "4 Si at 1.86 to 1.89 Å", "spin_on_each_atom": {"HSE06": 0.058, "DD-PBE0": 0.058, "r²SCAN": 0.056, "PBEsol": 0.058, "PBEsol on the mesh": 0.056}, "spin_in_its_sphere_in_HSE06": {"s": 0.003, "p": 0.021}, "isotropic_a_MHz": {"HSE06": 21.8, "DD-PBE0": 19.6, "r²SCAN": 26.3, "PBEsol": 13.8, "PBEsol on the mesh": 16.1}, "core's_part_of_a_in_HSE06_MHz": -4.16, "axial_b_MHz": {"HSE06": 5.24, "DD-PBE0": 5.23, "r²SCAN": 5.35, "PBEsol": 5.08, "PBEsol on the mesh": 4.74}, "principal_values_in_HSE06_MHz": [32.3, 16.8, 16.4], "axis_of_b_in_HSE06": "0.47 -0.45 0.76"}, {"nucleus": "²⁹Si", "count": 1, "place_Å": "3.31 1.09 0.53", "from_the_nearest_atom_with_the_most_spin_Å": 3.06, "neighbours": "4 C at 1.83 to 1.90 Å", "spin_on_each_atom": {"HSE06": 0.011, "DD-PBE0": 0.011, "r²SCAN": 0.009, "PBEsol": 0.012, "PBEsol on the mesh": 0.012}, "spin_in_its_sphere_in_HSE06": {"s": 0.002, "p": 0.001, "d": 0.001}, "isotropic_a_MHz": {"HSE06": -20.7, "DD-PBE0": -21.1, "r²SCAN": -22.3, "PBEsol": -22.7, "PBEsol on the mesh": -22.4}, "axial_b_MHz": {"HSE06": -0.76, "DD-PBE0": -0.77, "r²SCAN": -0.79, "PBEsol": -0.81, "PBEsol on the mesh": -0.72}, "principal_values_in_HSE06_MHz": [-22.2, -20.2, -19.7], "axis_of_b_in_HSE06": "0.37 0.62 0.69"}], "agreement_between_methods": {"about": "Each is against HSE06. The overlap is 1 − Σ|s − s′|/Σ(|s| + |s′|) over all atoms, and is 1 where their spins are the same. The counts and the mean are over the shells above that have a principal value of 5 MHz or more in HSE06, and the mean is of the changes' sizes, in the principal value whose axis lies nearest to that of HSE06's largest.", "DD-PBE0": {"overlap_of_the_atoms'_spins": 0.98, "shells_with_the_same_sign_of_a": "8 of 8", "same_strongest_shell": true, "mean_change_in_the_largest_principal_value_percent": 4}, "r²SCAN": {"overlap_of_the_atoms'_spins": 0.98, "shells_with_the_same_sign_of_a": "8 of 8", "same_strongest_shell": true, "mean_change_in_the_largest_principal_value_percent": 9}, "PBEsol": {"overlap_of_the_atoms'_spins": 0.93, "shells_with_the_same_sign_of_a": "8 of 8", "same_strongest_shell": true, "mean_change_in_the_largest_principal_value_percent": 13}}, "host_crystal": {"space_group": "P6_3mc", "primitive_cell_Å": ["3.0779 0.0000 0.0000", "-1.5390 2.6655 0.0000", "0.0000 0.0000 10.0772"], "supercell_matrix": [[0, 4, 0], [2, -1, -1], [-5, -2, 0]], "nearest_image_Å": 12.3}, "run_times": ["a rough start in PBEsol or PBEsol+U, an HSE06 relaxation, and the couplings in HSE06 and then in the three other methods, and in PBEsol on a mesh, in VASP (160 atoms): 2,800 s on 16 vCPUs (Intel Xeon)."]}